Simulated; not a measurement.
{"formula": "LaIn3S6", "space_group": "P2_1/m", "property": "large polarons", "method": {"name": "r²SCAN, by Fröhlich's model and Feynman's solution of it, from the band masses, the Born charges and the vibrations at Γ", "program": "dft", "known_error": "In our tests on six simple semiconductors and halides, the electrons' coupling lay within 20% of the value that follows from measurements in five (listed by Devreese, arXiv:cond-mat/0004497) and was half of it in CuCl (whose measured phonon we took from memory), and holes, edges of d or f bands and compounds of Pb, Bi or Po weren't tested."}, "notes": ["Spin–orbit coupling is left out. Where an edge is made of the levels of In, other than s levels, it can change that carrier's mass severalfold, and the other values change with the mass.", "Masses are in electron masses, at the polar phonons' energy from each band edge, and α is the Fröhlich coupling. The model leaves out short-range forces, which can trap a carrier whatever its α.", "Here k is in the reciprocal vectors of the cell that is given.", "The remaining notes are on the crystal's structure and ground state.", "The gap in r²SCAN is typically 20 to 30% too narrow, by our tests."], "caution": "Some of these results are doubtful; see the notes after them.", "values": {"electron_frohlich_coupling": 0.828, "electron_polaron_binding_meV": 27, "electron_polaron_mass_m_e": 0.25, "hole_frohlich_coupling": 2.12, "hole_polaron_binding_meV": 71, "hole_polaron_mass_m_e": 2.1, "mean_longitudinal_polar_phonon_meV": 32}, "structure": {"cell": {"a": 11.044, "b": 3.921, "c": 11.359, "beta": 113.07}, "sites": [["La", "2e", 0.2094, 0.25, 0.0591], ["In", "2e", 0.3331, 0.25, 0.4487], ["In", "2e", 0.6015, 0.25, 0.1705], ["In", "2e", 0.9814, 0.25, 0.7028], ["S", "2e", 0.1028, 0.25, 0.4513], ["S", "2e", 0.2389, 0.25, 0.7923], ["S", "2e", 0.5585, 0.25, 0.3928], ["S", "2e", 0.5801, 0.25, 0.9246], ["S", "2e", 0.7555, 0.25, 0.7307], ["S", "2e", 0.9634, 0.25, 0.1074]], "relaxed_in": "r²SCAN", "starting_structure": "a calculated one from the Alexandria database"}, "ground_state": {"method": "r²SCAN", "program": "dft", "energy_above_hull_meV_per_atom": 31, "magnetic_order": "none"}, "notes_on_the_results": {"notes": ["ε∞ is 7.57 and ε₀ is 20.9, and 1/ε∞ − 1/ε₀, as a mean over directions, is 0.0842. The longitudinal polar modes that screen most lie between 22 and 40 meV.", "Electrons, at Γ: the conductivity mass is 0.22, and α uses ⟨√m⟩² = 0.22. Summed over the polar modes, α is 0.83, and with a mean phonon of 32 meV the length √(ħ/2mω) is 23.2 Å. The polaron is bound by 26.9 meV, and its mass is 0.25. Another valley at a point near k = (0.5, 0, −0.5), 0.12 eV further from the gap, is left out.", "Holes, at a point near k = (0.5, 0.15, 0): the conductivity mass is 1.3, and α uses ⟨√m⟩² = 1.5. Summed over the polar modes, α is 2.12, and with a mean phonon of 32 meV the length √(ħ/2mω) is 8.8 Å. The polaron is bound by 70.9 meV, and its mass is 2.1. With the band's anisotropy, the coupling is taken to add to the polaron's mass as α = 2.60 would in a round band. By direction and band, the masses run from about 0.79 to 6.8 or more, so one mass stands for them only roughly. At Γ the valence bands are within 0.05 eV of this edge, which a parabola with that conductivity mass wouldn't be, so the holes' values are rough.", "With so narrow a calculated gap, ε∞ and a light band's mass can be far off, and the polarons' values with them."]}, "run_times": {"this_property": ["r²SCAN DFPT Γ-point phonons, permittivity and Born charges with their ground state (20 atoms, 40 k-points, 120-point k-mesh for the density and further k-points of its own for the field's response): 5.0 min on 16 vCPUs (Intel Xeon).", "r²SCAN single point with band energies, 5 runs (20 atoms, 24 k-points): from 8 s (bands at 16 k-points) to 39 s (bands at 197 k-points) on 16 vCPUs (Intel Xeon), summing to 81 s.", "r²SCAN single point with band energies, 3 runs (20 atoms, 24 k-points): from 16 s (bands at 1 k-point) to 23 s (bands at 15 k-points) on 4 vCPUs (Intel Xeon), summing to 60 s.", "Together these used 1.7 vCPU-hours."]}}